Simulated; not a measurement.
{"material": "Fm-3m LaSe(100) on P6/mmm YSi₂(10-10)", "family": "joints between two conductors", "design": {"substrate": "YSi2 P6/mmm", "film": "LaSe", "fit": 1}, "method": "One abrupt interface between two stoichiometric slabs in vacuum, at 0 K, with the film strained to the substrate. Indices are on the axes of each space group's standard setting. Each crystal was relaxed beforehand in r²SCAN+rVV10 in VASP. The learned potential PET-MAD ranked its faces and endings, and with D3 chose the arrangement, and but for magnetic metals and some other magnets set the film's thinning and inner displacements and each slab's far face, which DFT holds as they are. r²SCAN+rVV10 in our DFT code (PAW, 480 eV, dipole correction) relaxed up to 6 Å on each side of the interface, and the same atoms of each slab alone, for up to three pairs of endings. The values are those of the pair with the highest work of separation less the cost of its two cuts, which is the potential's less what the bare slabs gain in DFT.", "check_against_measurements": {"summary": "The works were compared with published values for 30 pairs. The 6 pairs of solid elements, whose values rest on estimated surface energies, were 0.27 J/m² off (root mean square), but the 24 of a metal on a carbide, nitride or boride, mostly measured as liquid drops and then raised by 28% (the median by which the solid metals' calculated surface energies exceed their liquids' measured surface tensions), were 1.3 J/m² too high on average, and their differences hardly beat predicting none (1.15 against 1.26 J/m²). The work functions of 41 faces, nearly all of elements, were 0.31 eV off, and 0.11 eV too low on average. Works between other compounds, and the distance, are unchecked. About a fifth of the library was added after this comparison: most of its magnets, ordered alloys and semimetals, every crystal of over 24 atoms, and those with Pr, Nd or a noble gas.", "properties": {"work of separation": {"bar": "missed, with an error in a change of 1.18 J/m², against a bar of 0.45 and 1.44 for predicting no change", "least_change_taken_as_resolved": "1.45 J/m²"}, "contact potential": {"bar": "missed, with an error in a change of 0.41 eV, against a bar of 0.30 and 0.82 for predicting no change", "least_change_taken_as_resolved": "0.45 eV"}}}, "warnings": ["Nothing tests how far the two crystals would react in time, or whether this interface could be grown. Other faces, endings or oxygen contents can give very different values."], "substrate": {"formula": "YSi2", "space_group": "P6/mmm", "lattice_lengths_A": [4.067, 4.067, 3.975], "face": "(10-10)", "cells_in_the_ending": 1, "outer_planes_before_relaxing": "Si, Y at 1.2 Å, Si at 2.3 Å", "on_the_relaxed_bare_face": "each element's outermost atom lies at a depth of 0.0 Å for Si and 1.1 Å for Y", "bare_work_function_eV": 4.59}, "film": {"formula": "LaSe", "space_group": "Fm-3m", "lattice_lengths_A": [6.083, 6.083, 6.083], "face": "(100)", "cells_in_the_ending": 1, "outer_planes_before_relaxing": "LaSe, LaSe at 3.0 Å", "on_the_relaxed_bare_face": "each element's outermost atom lies at a depth of 0.0 Å for Se and 0.3 Å for La", "note": "The lattice lengths are the unstrained crystal's, and the bare levels the strained film's.", "bare_work_function_eV": 2.33}, "fit": "8 cells of LaSe(100) on 9 of YSi₂(10-10), with [010] along [0001], in 145.5 Å² and 172 atoms; the film is strained by +0.3% and −2.0% in the plane and +0.4% along its normal", "values": {"work_of_separation_J_per_m2": 1.37, "shortest_distance_across_A": 2.9, "contact_potential_eV": -2.26}, "standard_errors": {}, "definitions": {"work_of_separation_J_per_m2": "The energy to part the interface into two relaxed slabs, with the film still strained.", "shortest_distance_across_A": "The shortest distance between an atom of the substrate and one of the film.", "contact_potential_eV": "The film's work function less the substrate's, on the bare faces that join."}, "search": ["the learned potential PET-MAD, with D3's dispersion, relaxed 32 placings, and has a work of separation of 1.35 J/m² for this one", "YSi₂ ends, before relaxing and in one cell of its face, in Si, Y at 1.2 Å, Si at 2.3 Å", "LaSe ends, before relaxing and in one cell of its face, in LaSe, LaSe at 3.0 Å"], "other_endings": [], "bonding": "shortest distance across 2.90 Å (Se–Si, the film's atom first); contacts within 1.17 times their covalent radii and 0.7 Å of both atoms' shortest: La–Si 8.2 per nm² at 2.94–3.18 Å, La–Y 2.7 per nm² at 3.59–3.66 Å", "structure": {"cell_A": [[11.926, 0.0, 0.0], [0.0, 12.2, 0.0], [0.0, 0.0, 38.4]], "symbols": "Si Y Si Si Y Si Si Y Si Si Y Si Si Y Si Si Y Si Si Y Si Si Y Si Si Y Si Si Y Si Si Y Si Si Y Si Si Y Si Si Y Si Si Y Si Si Y Si Si Y Si Si Y Si Si Y Si Si Y Si Si Y Si Si Y Si Si Y Si Si Y Si Si Y Si Si Y Si Si Y Si Si Y Si Si Y Si Si Y Si Si Y Si Si Y Si Si Y Si Si Y Si Si Y Si Si Y Si La Se La Se La Se La Se La Se La Se La Se La Se La Se La Se La Se La Se La Se La Se La Se La Se La Se La Se La Se La Se La Se La Se La Se La Se La Se La Se La Se La Se La Se La Se La Se La Se", "substrate_atoms": 108, "positions_from_the_learned_potential_A": [[1.99, 4.06, 6.75], [0.0, 2.03, 7.83], [1.99, 12.2, 9.02], [1.99, 2.03, 10.22], [11.92, 12.2, 11.43], [1.99, 2.03, 12.54], [1.99, 4.07, 13.71], [11.92, 2.01, 14.83], [1.94, 12.13, 16.06], [1.97, 2.03, 17.14], [11.89, 0.03, 18.39], [1.98, 2.04, 19.44], [1.99, 8.13, 6.75], [0.0, 6.1, 7.83], [1.99, 4.06, 9.02], [1.99, 6.1, 10.22], [11.92, 4.07, 11.43], [1.99, 6.1, 12.54], [1.99, 8.13, 13.71], [11.92, 6.13, 14.83], [2.04, 4.07, 16.0], [1.97, 6.09, 17.15], [0.03, 4.06, 18.15], [1.97, 6.08, 19.45], [1.99, 12.2, 6.75], [0.0, 10.17, 7.83], [1.99, 8.13, 9.02], [1.99, 10.16, 10.22], [11.92, 8.13, 11.43], [1.99, 10.17, 12.54], [1.99, 12.2, 13.71], [11.91, 10.17, 14.88], [1.95, 8.2, 16.06], [1.96, 10.16, 17.43], [11.89, 8.1, 18.39], [2.69, 10.17, 19.71], [5.96, 4.06, 6.75], [3.98, 2.03, 7.83], [5.96, 12.2, 9.02], [5.96, 2.03, 10.22], [3.97, 12.2, 11.43], [5.96, 2.03, 12.54], [5.96, 4.07, 13.71], [3.97, 1.99, 14.81], [6.01, 12.12, 16.06], [5.98, 2.03, 17.14], [3.97, 0.14, 18.13], [5.97, 2.04, 19.44], [5.96, 8.13, 6.75], [3.98, 6.1, 7.83], [5.96, 4.06, 9.02], [5.96, 6.1, 10.22], [3.97, 4.07, 11.43], [5.96, 6.1, 12.54], [5.96, 8.13, 13.71], [3.97, 6.14, 14.82], [5.91, 4.07, 16.0], [5.98, 6.1, 17.14], [3.98, 4.06, 18.38], [5.98, 6.08, 19.44], [5.96, 12.2, 6.75], [3.98, 10.17, 7.83], [5.96, 8.13, 9.02], [5.96, 10.16, 10.22], [3.97, 8.13, 11.43], [5.96, 10.17, 12.54], [5.96, 12.2, 13.71], [3.97, 10.17, 14.88], [6.01, 8.21, 16.06], [5.98, 10.16, 17.44], [3.97, 7.99, 18.14], [5.24, 10.17, 19.72], [9.94, 4.06, 6.75], [7.95, 2.03, 7.83], [9.94, 12.2, 9.02], [9.94, 2.03, 10.22], [7.95, 12.2, 11.43], [9.94, 2.03, 12.54], [9.94, 4.07, 13.71], [7.96, 2.01, 14.83], [9.94, 12.14, 16.08], [9.94, 2.0, 17.2], [7.98, 0.03, 18.39], [9.93, 2.25, 19.48], [9.94, 8.13, 6.75], [7.95, 6.1, 7.83], [9.94, 4.06, 9.02], [9.94, 6.1, 10.22], [7.95, 4.07, 11.43], [9.94, 6.1, 12.54], [9.94, 8.13, 13.71], [7.96, 6.13, 14.83], [9.94, 4.06, 16.01], [9.94, 6.12, 17.19], [7.92, 4.06, 18.14], [9.93, 5.88, 19.47], [9.94, 12.2, 6.75], [7.95, 10.17, 7.83], [9.94, 8.13, 9.02], [9.94, 10.16, 10.22], [7.95, 8.13, 11.43], [9.94, 10.17, 12.54], [9.94, 12.2, 13.71], [7.96, 10.17, 14.88], [9.94, 8.19, 16.08], [9.94, 10.16, 17.35], [7.98, 8.1, 18.39], [9.93, 10.17, 19.77], [9.95, 4.05, 31.35], [9.95, 7.1, 31.65], [9.95, 7.09, 28.49], [9.95, 4.04, 28.44], [9.95, 4.04, 25.45], [9.95, 7.09, 25.35], [9.95, 7.15, 22.13], [9.95, 4.04, 22.51], [3.98, 4.05, 31.35], [3.98, 7.1, 31.65], [3.99, 7.09, 28.49], [3.99, 4.04, 28.44], [3.99, 4.04, 25.38], [3.98, 7.09, 25.31], [3.98, 7.16, 21.63], [3.99, 4.05, 22.35], [6.97, 1.0, 31.35], [6.97, 4.05, 31.65], [6.97, 4.04, 28.49], [6.97, 0.99, 28.44], [6.96, 1.0, 25.44], [6.96, 4.04, 25.3], [6.97, 4.05, 21.66], [6.96, 0.98, 22.45], [9.95, 10.15, 31.35], [9.95, 1.0, 31.65], [9.95, 0.99, 28.49], [9.95, 10.14, 28.44], [9.95, 10.14, 25.55], [9.95, 1.0, 25.34], [9.95, 0.93, 22.11], [9.95, 10.14, 22.65], [1.0, 1.0, 31.35], [1.0, 4.05, 31.65], [1.01, 4.04, 28.49], [1.01, 0.99, 28.44], [1.01, 1.0, 25.44], [1.01, 4.04, 25.29], [1.01, 4.05, 21.67], [1.01, 0.98, 22.45], [3.98, 10.15, 31.35], [3.98, 1.0, 31.65], [3.99, 0.99, 28.49], [3.99, 10.14, 28.44], [3.99, 10.15, 25.5], [3.98, 1.0, 25.31], [3.98, 0.93, 21.62], [3.98, 10.14, 22.59], [6.97, 7.1, 31.35], [6.97, 10.15, 31.65], [6.97, 10.14, 28.49], [6.97, 7.09, 28.44], [6.96, 7.08, 25.44], [6.96, 10.14, 25.35], [7.0, 10.15, 22.18], [6.96, 7.11, 22.45], [1.0, 7.1, 31.35], [1.0, 10.15, 31.65], [1.01, 10.14, 28.49], [1.01, 7.09, 28.44], [1.01, 7.08, 25.45], [1.01, 10.14, 25.36], [0.96, 10.15, 22.2], [1.01, 7.11, 22.45]], "relaxed_positions_A": [[1.99, 4.06, 6.75], [0.0, 2.03, 7.83], [1.99, 12.2, 9.02], [1.99, 2.03, 10.22], [11.92, 12.2, 11.43], [1.99, 2.03, 12.54], [1.99, 4.07, 13.71], [11.93, 2.0, 14.82], [1.94, 12.1, 16.04], [1.97, 2.01, 17.09], [11.91, 0.04, 18.35], [2.01, 2.06, 19.39], [1.99, 8.13, 6.75], [0.0, 6.1, 7.83], [1.99, 4.06, 9.02], [1.99, 6.1, 10.22], [11.92, 4.07, 11.43], [1.99, 6.1, 12.54], [1.99, 8.13, 13.71], [11.93, 6.14, 14.82], [2.02, 4.07, 15.99], [1.97, 6.12, 17.09], [0.02, 4.07, 18.12], [2.0, 6.06, 19.39], [1.99, 12.2, 6.75], [0.0, 10.17, 7.83], [1.99, 8.13, 9.02], [1.99, 10.16, 10.22], [11.92, 8.13, 11.43], [1.99, 10.17, 12.54], [1.99, 12.2, 13.71], [11.9, 10.17, 14.87], [1.94, 8.23, 16.05], [1.96, 10.17, 17.4], [11.91, 8.09, 18.35], [2.69, 10.17, 19.65], [5.96, 4.06, 6.75], [3.98, 2.03, 7.83], [5.96, 12.2, 9.02], [5.96, 2.03, 10.22], [3.97, 12.2, 11.43], [5.96, 2.03, 12.54], [5.96, 4.07, 13.71], [3.98, 1.99, 14.79], [6.02, 12.1, 16.04], [5.98, 2.01, 17.09], [3.98, 0.13, 18.09], [5.95, 2.06, 19.39], [5.96, 8.13, 6.75], [3.98, 6.1, 7.83], [5.96, 4.06, 9.02], [5.96, 6.1, 10.22], [3.97, 4.07, 11.43], [5.96, 6.1, 12.54], [5.96, 8.13, 13.71], [3.98, 6.14, 14.79], [5.93, 4.07, 15.99], [5.98, 6.12, 17.09], [3.98, 4.07, 18.2], [5.95, 6.06, 19.39], [5.96, 12.2, 6.75], [3.98, 10.17, 7.83], [5.96, 8.13, 9.02], [5.96, 10.16, 10.22], [3.97, 8.13, 11.43], [5.96, 10.17, 12.54], [5.96, 12.2, 13.71], [3.98, 10.17, 14.87], [6.01, 8.23, 16.05], [5.99, 10.17, 17.41], [3.98, 8.0, 18.1], [5.25, 10.17, 19.66], [9.94, 4.06, 6.75], [7.95, 2.03, 7.83], [9.94, 12.2, 9.02], [9.94, 2.03, 10.22], [7.95, 12.2, 11.43], [9.94, 2.03, 12.54], [9.94, 4.07, 13.71], [7.95, 2.0, 14.82], [9.94, 12.12, 16.06], [9.94, 1.98, 17.13], [7.97, 0.05, 18.35], [9.94, 2.23, 19.41], [9.94, 8.13, 6.75], [7.95, 6.1, 7.83], [9.94, 4.06, 9.02], [9.94, 6.1, 10.22], [7.95, 4.07, 11.43], [9.94, 6.1, 12.54], [9.94, 8.13, 13.71], [7.95, 6.14, 14.82], [9.94, 4.07, 16.0], [9.94, 6.15, 17.13], [7.93, 4.07, 18.11], [9.94, 5.9, 19.41], [9.94, 12.2, 6.75], [7.95, 10.17, 7.83], [9.94, 8.13, 9.02], [9.94, 10.16, 10.22], [7.95, 8.13, 11.43], [9.94, 10.17, 12.54], [9.94, 12.2, 13.71], [7.98, 10.17, 14.87], [9.94, 8.22, 16.06], [9.94, 10.17, 17.35], [7.97, 8.09, 18.34], [9.94, 10.17, 19.78], [9.94, 4.05, 31.35], [9.94, 7.1, 31.66], [9.95, 7.1, 28.49], [9.94, 4.05, 28.44], [9.95, 4.05, 25.46], [9.95, 7.1, 25.31], [9.94, 7.18, 22.06], [9.95, 4.05, 22.49], [3.98, 4.05, 31.35], [3.98, 7.1, 31.66], [3.98, 7.1, 28.49], [3.98, 4.05, 28.44], [3.98, 4.05, 25.41], [3.98, 7.1, 25.3], [3.98, 7.16, 21.6], [3.98, 4.05, 22.36], [6.96, 1.0, 31.35], [6.96, 4.05, 31.66], [6.96, 4.05, 28.49], [6.96, 1.0, 28.44], [6.96, 1.01, 25.47], [6.96, 4.05, 25.28], [6.96, 4.05, 21.63], [6.95, 1.0, 22.46], [9.94, 10.15, 31.35], [9.94, 1.0, 31.66], [9.95, 1.0, 28.49], [9.94, 10.15, 28.44], [9.94, 10.15, 25.56], [9.95, 1.0, 25.31], [9.94, 0.92, 22.05], [9.94, 10.15, 22.67], [1.0, 1.0, 31.35], [1.0, 4.05, 31.66], [1.0, 4.05, 28.49], [1.0, 1.0, 28.44], [1.01, 1.01, 25.47], [1.0, 4.05, 25.27], [1.01, 4.05, 21.64], [1.02, 1.0, 22.46], [3.98, 10.15, 31.35], [3.98, 1.0, 31.66], [3.98, 1.0, 28.49], [3.98, 10.15, 28.44], [3.98, 10.15, 25.51], [3.98, 1.0, 25.3], [3.98, 0.94, 21.59], [3.98, 10.15, 22.59], [6.96, 7.1, 31.35], [6.96, 10.15, 31.66], [6.96, 10.15, 28.49], [6.96, 7.1, 28.44], [6.96, 7.09, 25.47], [6.96, 10.15, 25.32], [7.01, 10.15, 22.12], [6.95, 7.1, 22.46], [1.0, 7.1, 31.35], [1.0, 10.15, 31.66], [1.0, 10.15, 28.49], [1.0, 7.1, 28.44], [1.01, 7.09, 25.47], [1.0, 10.15, 25.32], [0.95, 10.15, 22.12], [1.02, 7.1, 22.46]], "largest_force_eV_per_A": 0.023}, "run_times": ["structure search with the learned potential PET-MAD and D3 (172 atoms): 234 s on 16 vCPUs (Intel Xeon).", "r²SCAN+rVV10 relaxation of a slab in our DFT code, 3 runs (64 to 172 atoms): 75 to 498 s each on 16 vCPUs (Intel Xeon).", "r²SCAN+rVV10 single point of a slab in our DFT code (172 atoms): 431 s on 60 vCPUs (Intel Xeon).", "r²SCAN+rVV10 single point of a slab in our DFT code, 2 runs (64 to 108 atoms): 90 to 288 s each on 16 vCPUs (Intel Xeon)."]}